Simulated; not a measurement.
{"material": "amorphous Hf₅₉Zr₂₁Y₂₀ oxide", "family": "amorphous high-κ oxides", "design": {"base": "Hf", "second": "Zr", "second_percent": 21, "third": "Y", "third_percent": 20, "fourth": null, "fourth_percent": 0, "nitrogen": 0}, "nominal_atomic_percent": {"Hf": 20.34, "O": 65.52, "Y": 6.9, "Zr": 7.24}, "method": "One cell of this glass, which learned potentials quenched from the melt and DFT then relaxed. One cell's values scatter about the glass's. Springs kept the hot anions from pairing. So fast a quench leaves more disorder than a real glass has, and the composition may really crystallise or unmix. VASP then calculated the cells in r²SCAN+rVV10 at one k-point, without spin. A cell counts as relaxed if no force is over 0.15 eV/Å. A learned potential proposes how the ions follow a strain or a field, and directions in which it slides are pinned. That can leave one cell's modulus a fifth too high. The moduli are Voigt's averages, an upper bound. Neighbours are counted within 1.32 times the cation's usual distance to its three nearest anions, and their means are over the cations. The mean bond length averages each kind of bond's median. The formation energy is from the elements' crystals and molecules, whose runs had their own cutoff and k-meshes, with no correction. The electrons' responses are plain r²SCAN's. The spectrum is of independent electrons on a finer mesh, with the empty bands raised by HSE06's shift. Tauc's line is fitted where α is 30,000 to 200,000 per cm, and no gap is given where it ends well below the cells' lowest transitions. The index is at 633 nm, from ε∞ in a finite field, with that spectrum's dispersion.", "check_against_measurements": {"summary": "Against measurements on dense films and bulk glasses of oxides and oxynitrides, this method's mean error, and its root-mean-square error in a change, were: density 1% low and 5% (45 cases); Young's modulus 18% low and 21% (29 cases); index 1% high and 3% (34 cases); dielectric constant κ 3% low and 37% (76 cases); Tauc gap 13% low and 23% (31 cases, and 1 with no value). Over amorphous materials of all sorts, they were 1% high and 2% for 50 bond lengths, and 1% high and 13% for 53 coordination numbers. No formation energy or thermal conductivity was compared.", "properties": {"density": {"bar": "met", "least_change_taken_as_resolved": "12%"}, "Young's modulus": {"bar": "missed, with an error in a change of 21% (23% among films), against a bar of 11% and 64% for predicting no change", "least_change_taken_as_resolved": "26%"}, "refractive index": {"bar": "missed, with an error in a change of 4.1% among films, against a bar of 3.5% and 19% for predicting no change", "least_change_taken_as_resolved": "7%"}, "dielectric constant κ": {"bar": "missed, with an error in a change of 37% (45% among films), against a bar of 15% and 90% for predicting no change", "least_change_taken_as_resolved": "57%"}, "Tauc gap": {"bar": "missed, with an error in a change of 23%, against a bar of 9% and 39% for predicting no change", "least_change_taken_as_resolved": "26%"}, "mean bond length": {"bar": "missed, with an error in a change of 2.7% among films, against a bar of 2% and 22% for predicting no change", "least_change_taken_as_resolved": "4%"}, "mean coordination number": {"bar": "missed, with an error in a change of 13% (15% among films), against a bar of 10% and 69% for predicting no change", "least_change_taken_as_resolved": "17%"}}}, "atoms_in_the_cell": {"Hf": 21, "O": 68, "Y": 8, "Zr": 7}, "density_g_per_cm3": 7.98, "youngs_modulus_gpa": 159.818, "mean_coordination": 6.583, "mean_bond_length_angstrom": 2.163, "formation_energy_ev_per_atom": -3.775, "static_dielectric_constant": 20.276, "refractive_index": 2.11, "tauc_gap_ev": 5.387, "bulk_modulus_gpa": 149.984, "shear_modulus_gpa": 60.427, "electronic_dielectric_constant": 4.32, "hse06_gap_between_levels_at_gamma_ev": 5.409, "failures": [], "structure_from_the_learned_potential": {"cubic_cell_side_angstrom": 10.894, "positions_angstrom": {"Hf": [[9.001, 7.843, 7.253], [4.237, 3.181, 1.408], [1.866, 3.334, 8.065], [3.723, 8.812, 0.625], [6.143, 9.107, 6.246], [6.139, 7.005, 9.188], [2.391, 2.597, 4.83], [2.937, 0.913, 10.174], [10.865, 8.922, 9.849], [0.642, 3.435, 0.578], [9.23, 4.501, 6.608], [9.473, 10.122, 1.597], [8.608, 7.07, 4.208], [3.79, 5.935, 3.185], [0.967, 5.739, 4.836], [9.167, 5.13, 9.657], [7.798, 1.712, 7.187], [2.973, 5.837, 10.603], [0.912, 6.4, 8.05], [4.066, 5.615, 6.788], [4.56, 0.269, 3.601]], "O": [[1.112, 2.284, 9.557], [4.189, 9.965, 9.832], [9.679, 1.105, 7.893], [3.315, 3.691, 6.512], [9.777, 8.522, 5.325], [2.34, 10.38, 0.701], [10.875, 4.064, 5.353], [9.175, 5.72, 0.73], [5.246, 4.508, 2.697], [4.765, 10.084, 1.863], [7.199, 8.596, 8.254], [10.804, 10.889, 5.507], [8.312, 5.987, 7.88], [4.533, 7.383, 2.01], [8.564, 2.711, 5.596], [3.7, 2.529, 8.781], [7.433, 10.409, 1.276], [4.282, 4.362, 10.602], [9.217, 10.131, 10.324], [4.744, 7.731, 7.211], [7.25, 6.618, 2.775], [0.703, 10.747, 9.497], [6.015, 2.612, 6.373], [1.368, 2.019, 6.633], [10.393, 8.437, 0.882], [8.196, 3.49, 8.199], [7.649, 10.669, 6.163], [2.17, 7.496, 0.705], [10.418, 6.521, 3.626], [2.65, 10.332, 3.58], [9.752, 3.332, 10.521], [6.229, 1.182, 8.441], [1.929, 9.424, 6.612], [6.359, 3.414, 0.738], [0.116, 10.074, 2.96], [8.499, 8.972, 3.166], [0.873, 1.871, 3.753], [2.444, 4.522, 4.192], [4.878, 5.659, 4.993], [10.61, 1.065, 1.052], [10.254, 9.244, 7.889], [2.577, 5.285, 8.56], [2.847, 4.937, 1.622], [0.101, 4.202, 2.263], [3.789, 1.182, 5.352], [2.129, 6.472, 6.369], [10.143, 7.01, 9.195], [7.488, 7.696, 5.794], [3.347, 1.958, 3.003], [2.753, 0.307, 8.157], [4.667, 1.581, 0.174], [4.21, 7.306, 9.875], [8.888, 0.849, 3.172], [8.024, 3.658, 2.706], [5.432, 5.282, 8.17], [2.246, 2.219, 0.861], [2.062, 7.091, 3.661], [5.926, 1.746, 3.334], [1.725, 8.044, 8.956], [8.172, 5.231, 5.061], [7.131, 5.444, 10.188], [7.902, 1.436, 10.36], [10.445, 6.413, 6.457], [4.844, 10.305, 7.116], [10.868, 4.506, 8.149], [5.674, 9.567, 4.372], [0.953, 5.233, 10.607], [6.388, 8.239, 10.839]], "Y": [[0.332, 6.507, 1.579], [6.428, 8.656, 2.228], [6.438, 3.769, 4.505], [7.321, 1.689, 1.678], [6.855, 10.325, 9.995], [1.222, 9.057, 4.576], [5.94, 3.374, 9.482], [9.875, 2.916, 3.72]], "Zr": [[4.503, 1.45, 7.209], [7.357, 5.092, 1.447], [0.719, 0.116, 7.361], [1.56, 0.607, 2.302], [9.86, 1.272, 9.917], [9.093, 10.402, 4.707], [3.364, 9.123, 8.057]]}}, "structure_relaxed_by_dft": {"cubic_cell_side_angstrom": 10.878, "positions_angstrom": {"Hf": [[8.997, 7.85, 7.243], [4.24, 3.159, 1.417], [1.857, 3.334, 8.059], [3.709, 8.791, 0.624], [6.144, 9.097, 6.239], [6.158, 6.983, 9.164], [2.364, 2.595, 4.826], [2.946, 0.898, 10.157], [10.866, 8.908, 9.855], [0.648, 3.418, 0.571], [9.22, 4.49, 6.615], [9.451, 10.106, 1.59], [8.588, 7.065, 4.2], [3.776, 5.917, 3.177], [0.962, 5.735, 4.837], [9.171, 5.126, 9.653], [7.776, 1.699, 7.163], [2.978, 5.823, 10.581], [0.914, 6.403, 8.044], [4.061, 5.608, 6.784], [4.542, 0.272, 3.586]], "O": [[1.085, 2.292, 9.545], [4.196, 9.958, 9.827], [9.653, 1.092, 7.878], [3.31, 3.674, 6.507], [9.761, 8.503, 5.322], [2.322, 10.35, 0.7], [0.008, 4.044, 5.368], [9.166, 5.727, 0.729], [5.235, 4.513, 2.681], [4.748, 10.07, 1.853], [7.194, 8.594, 8.236], [10.804, 10.865, 5.503], [8.302, 5.992, 7.877], [4.517, 7.373, 1.999], [8.558, 2.708, 5.591], [3.673, 2.511, 8.779], [7.417, 10.402, 1.272], [4.263, 4.329, 10.589], [9.207, 10.113, 10.315], [4.75, 7.709, 7.188], [7.226, 6.614, 2.775], [0.695, 10.747, 9.499], [6.007, 2.579, 6.318], [1.375, 2.005, 6.64], [10.392, 8.429, 0.9], [8.189, 3.479, 8.18], [7.657, 10.644, 6.159], [2.158, 7.478, 0.697], [10.392, 6.496, 3.625], [2.643, 10.309, 3.557], [9.729, 3.329, 10.511], [6.205, 1.198, 8.415], [1.943, 9.398, 6.602], [6.348, 3.419, 0.741], [0.092, 10.07, 2.975], [8.484, 8.964, 3.161], [0.851, 1.853, 3.759], [2.447, 4.517, 4.188], [4.869, 5.647, 4.985], [10.593, 1.082, 1.056], [10.274, 9.231, 7.881], [2.581, 5.279, 8.546], [2.832, 4.927, 1.621], [0.106, 4.185, 2.263], [3.759, 1.163, 5.336], [2.136, 6.462, 6.368], [10.131, 7.018, 9.185], [7.479, 7.682, 5.787], [3.307, 1.951, 2.997], [2.746, 0.286, 8.154], [4.687, 1.567, 0.169], [4.217, 7.29, 9.852], [8.861, 0.861, 3.167], [8.014, 3.671, 2.702], [5.426, 5.263, 8.161], [2.259, 2.205, 0.841], [2.05, 7.075, 3.649], [5.867, 1.785, 3.265], [1.74, 8.038, 8.953], [8.181, 5.224, 5.058], [7.127, 5.429, 10.17], [7.872, 1.438, 10.326], [10.435, 6.404, 6.454], [4.849, 10.295, 7.113], [10.849, 4.51, 8.144], [5.663, 9.574, 4.366], [0.951, 5.22, 10.578], [6.388, 8.21, 10.82]], "Y": [[0.343, 6.485, 1.59], [6.411, 8.651, 2.224], [6.435, 3.785, 4.488], [7.324, 1.701, 1.663], [6.805, 10.321, 9.983], [1.23, 9.044, 4.571], [5.94, 3.356, 9.473], [9.855, 2.923, 3.722]], "Zr": [[4.482, 1.46, 7.188], [7.336, 5.1, 1.439], [0.718, 0.107, 7.357], [1.539, 0.611, 2.291], [9.841, 1.269, 9.894], [9.1, 10.39, 4.686], [3.374, 9.106, 8.04]]}}, "run_times": ["melt and quench on the learned potential PET-MAD-S 1.6 (with VASP's single points, to correct its pressure), 6 runs (96 to 104 atoms): 6,639 to 10,808 s each on 4 vCPUs (AMD EPYC).", "r²SCAN+rVV10 relaxation in VASP, 6 runs (96 to 104 atoms): 449 to 861 s each on 16 vCPUs (AMD EPYC).", "r²SCAN response to a field in VASP, 4 runs (96 to 104 atoms): 1,486 to 2,405 s each on 16 vCPUs (AMD EPYC).", "r²SCAN+rVV10 force constants in VASP, 4 runs (96 to 104 atoms): 813 to 1,721 s each on 16 vCPUs (AMD EPYC).", "r²SCAN+rVV10 elastic constants in VASP, 6 runs (96 to 104 atoms): 958 to 1,229 s each on 16 vCPUs (AMD EPYC).", "HSE06 levels in VASP, 4 runs (96 to 104 atoms): 219 to 422 s each on 16 vCPUs (AMD EPYC, Intel Xeon).", "r²SCAN optical spectrum in VASP, 4 runs (96 to 104 atoms): 571 to 1,745 s each on 16 vCPUs (AMD EPYC, Intel Xeon)."]}